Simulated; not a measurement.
{"formula": "Y2MnIr2", "space_group": "Immm", "property": "magnetic ground state among collinear orders", "method": {"name": "r²SCAN", "program": "dft", "known_error": "On metals of V to Ni other than oxides and halides in our tests, it told rightly whether a magnet has a net moment or is an antiferromagnet in 82 of 96, made strong magnets' net moments 14% too large on average, and gave moments to 13 of 22 that have no magnetic order. Its competing phases and elements may have used any of our builds. Put on one zero, their energies agreed within 0.13 meV per atom in nine of ten, but about one magnetic run in fifty ended in another state."}, "notes": ["The moments are spins alone, and a site's is that within a sphere whose radius is about 0.4 of its atom's shortest bond.", "The values with spin–orbit coupling rest on a further run, with no atom moved and the spins started along c. All the others leave it out.", "Plain r²SCAN's moments in the antiferromagnetic metals that we tested were about right where the measured ones are large, but 1 to 2 μB too high where those are about 2 μB or less. Plain r²SCAN also gives moments, small or large, to many metals that have no magnetic order."], "caution": "Some of these results are doubtful; see the notes after them.", "structure": {"cell": {"a": 4.217, "b": 5.73, "c": 8.397}, "sites": [["Y", "4i", 0, 0, 0.2948], ["Mn", "2b", 0, 0.5, 0.5], ["Ir", "4g", 0, 0.2702, 0]], "relaxed_in": "r²SCAN", "starting_structure": "a calculated one from the Alexandria database"}, "values": {"magnetic_order": "antiferromagnetic", "kind_of_order_is_decided_in_this_method": true, "net_moment_μB_per_formula_unit": 0.0, "site_moments_μB": {"Mn": [3.87, -3.87]}, "with_spin_orbit": {"sizes_of_spin_moments_μB": {"Mn": 3.86}}, "without_it_on_the_same_k_points": {"sizes_of_spin_moments_μB": {"Mn": 3.87}}, "list_of_orders": [{"order": "the ground state's order (spins opposed in all of the Mn–Mn pairs at 4.18 Å, half at 5.51 Å and all at 5.79 Å)", "energy_meV_per_magnetic_atom": -73}, {"order": "spins opposed in all of the Mn–Mn pairs at 4.18 Å, half at 5.51 Å and none at 5.79 Å", "energy_meV_per_magnetic_atom": -66}, {"order": "spins opposed in none of the Mn–Mn pairs at 4.18 Å, half at 5.51 Å and all at 5.79 Å", "energy_meV_per_magnetic_atom": -61}, {"order": "spins opposed in none of the Mn–Mn pairs at 4.18 Å, all at 5.51 Å and none at 5.79 Å", "energy_meV_per_magnetic_atom": -8.9}, {"order": "parallel spins", "energy_meV_per_magnetic_atom": 0}]}, "ground_state": {"method": "r²SCAN", "program": "dft", "energy_above_hull_meV_per_atom": 0}, "notes_on_the_results": {"notes": ["By their coarse meshes of k-points, the list's energies can be several meV off.", "Spins are opposed in all of the Mn–Mn pairs at 4.22 Å and in half at 5.50 Å. The spins form alternating (110) layers, 3.4 Å apart.", "This is the lowest state found from five collinear starts. The list's distances and energies, per Mn, are from rougher runs with fewer k-points, on the structure relaxed from parallel spins. With the two compared states relaxed and with the full k-points, this state lies 79 meV per Mn below parallel spins.", "By our own fit to the orders' energies, the couplings compete. So a non-collinear order, which this search leaves out, is likely to be lower.", "In its magnetic order, a distortion strains the crystal by up to 0.5% and shifts atoms by up to 0.02 Å, which is averaged out in the structure that is given."]}}